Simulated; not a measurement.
{"material": "amorphous C₆₃H₁₈Si₁₃N₆ at 2.643 g/cm³", "nominal_atomic_percent": {"C": 63.0, "H": 18.0, "N": 6.0, "Si": 13.0}, "how_its_cells_were_made": "Learned potentials (NEPs) cooled 6 melts of about 115 atoms (starting temperature 4000 K) at 8.8 to 35 K/ps, at the stated density. Of several coolings of each, the amorphous one of lowest energy was annealed by the learned potential PET-MAD. The amorphous ones were 6 from NEP89. VASP, in r²SCAN+rVV10 without spin, then relaxed each glass's atoms at 0 K. Springs hindered gas molecules from forming while it was hot. The density is an input. So fast a quench leaves far more dangling bonds than a real film has, and the composition may really crystallise or unmix.", "cell": "Number 1 of 6. One cell's values scatter about the glass's.", "atoms_in_the_cell": {"C": 73, "H": 21, "N": 7, "Si": 15}, "structure": {"method": "A learned potential's quench, last relaxed in r²SCAN+rVV10 by our DFT code.", "cubic_cell_side_angstrom": 9.621, "positions_angstrom": {"C": [[6.84, 6.48, 3.31], [2.22, 8.08, 7.16], [2.84, 7.75, 1.06], [6.95, 6.61, 1.82], [4.2, 0.0, 7.6], [3.84, 1.04, 8.64], [0.12, 4.18, 6.02], [7.55, 6.7, 7.22], [3.5, 9.15, 3.33], [0.64, 0.48, 6.66], [1.98, 6.61, 6.56], [6.64, 0.61, 9.23], [1.37, 3.86, 5.22], [9.35, 2.03, 5.18], [7.06, 5.45, 9.26], [9.2, 6.25, 4.71], [8.96, 5.4, 5.72], [4.69, 0.18, 3.23], [8.78, 3.07, 5.77], [7.47, 9.06, 7.26], [3.85, 3.24, 7.62], [6.92, 5.36, 1.09], [4.18, 0.43, 6.24], [7.78, 4.17, 1.62], [7.65, 7.92, 6.51], [7.41, 4.29, 7.23], [6.76, 1.83, 8.5], [8.69, 4.47, 2.81], [7.35, 1.87, 7.23], [1.89, 4.68, 1.73], [1.83, 9.29, 6.33], [7.06, 9.04, 8.6], [8.72, 1.54, 2.36], [1.52, 8.0, 8.52], [6.18, 0.59, 0.92], [2.79, 1.02, 1.33], [1.35, 6.54, 8.9], [6.63, 9.03, 4.5], [5.18, 1.25, 5.63], [7.64, 0.66, 6.46], [4.06, 5.48, 5.78], [3.08, 2.24, 8.08], [2.78, 5.82, 5.56], [9.35, 0.93, 1.05], [1.89, 5.66, 7.78], [7.95, 6.98, 4.25], [3.14, 7.82, 3.93], [2.33, 0.31, 2.68], [9.49, 9.03, 1.31], [9.05, 0.65, 5.74], [6.88, 4.28, 8.51], [1.96, 5.14, 4.52], [5.75, 1.95, 1.43], [7.69, 3.06, 6.65], [1.62, 2.32, 8.31], [3.08, 0.31, 0.09], [7.21, 6.68, 8.6], [6.02, 9.2, 3.23], [6.76, 7.82, 1.15], [6.36, 9.05, 1.78], [1.59, 7.62, 3.82], [6.99, 7.85, 9.33], [3.57, 8.38, 7.98], [0.92, 6.22, 3.99], [2.85, 0.39, 5.7], [6.43, 3.07, 9.06], [0.95, 2.56, 4.46], [7.85, 5.47, 6.63], [0.67, 1.45, 7.6], [2.78, 8.54, 9.35], [1.01, 3.51, 1.32], [7.5, 8.01, 5.04], [6.55, 0.68, 5.34]], "H": [[0.29, 6.38, 9.11], [4.69, 1.52, 9.09], [9.05, 9.48, 4.99], [7.01, 1.41, 4.67], [3.52, 7.81, 4.94], [3.8, 7.93, 1.55], [4.9, 2.97, 7.54], [0.61, 8.58, 8.59], [0.98, 6.75, 6.17], [9.29, 1.81, 7.84], [1.15, 8.3, 4.56], [9.26, 8.43, 0.43], [6.0, 7.16, 3.56], [8.21, 4.66, 3.74], [8.7, 8.75, 2.01], [2.17, 3.56, 5.9], [4.25, 7.53, 7.88], [3.67, 7.02, 3.39], [5.66, 5.77, 6.93], [8.66, 1.05, 0.22], [8.68, 0.78, 3.13]], "N": [[5.56, 3.08, 0.5], [4.02, 5.39, 9.56], [4.84, 4.56, 5.09], [4.56, 4.98, 2.57], [4.67, 5.97, 6.94], [3.53, 2.68, 3.6], [6.38, 3.25, 3.82]], "Si": [[0.75, 4.09, 7.84], [2.33, 1.41, 4.2], [5.12, 4.73, 1.0], [4.21, 1.65, 2.29], [1.41, 8.42, 2.14], [5.86, 4.9, 3.74], [7.16, 2.6, 2.4], [0.13, 2.96, 2.85], [9.16, 4.25, 0.29], [2.53, 6.01, 0.63], [3.03, 4.4, 3.13], [3.64, 5.02, 7.95], [4.99, 2.82, 4.79], [1.31, 1.93, 0.54], [0.34, 5.73, 2.26]]}}, "density": {"method": "It's an input.", "g_per_cm3": 2.64}, "pressure": {"method": "The static pressure at that density, in r²SCAN+rVV10 by our DFT code.", "known_error": "It was within 1.5 GPa of VASP's in 19 films. It depends on the quench, and isn't a prediction of a deposited film's stress.", "caution": "Some of these results are doubtful; see the notes after them.", "gpa": 10.5, "notes_on_the_results": {"caution": ["At this density the quenched network is strongly compressed, so the values below aren't those of a film that is free of stress."]}}, "thermal_conductivity": {"method": "Calculated by the harmonic theory of Allen and Feldman, in r²SCAN+rVV10 without spin, by our plane-wave PAW DFT code. That relaxed the cell's atoms again at its volume, to 0.003 eV/Å, and found its force constants by perturbation theory, at 500 eV and the k-point (¼, ¼, ¼). They were interpolated to 4×4×4 wavevectors. The long-ranged forces of the Born charges are left out in this cell, where the filled and empty levels at that k-point, which may be a defect's, lie within 0.5 eV, and the levels there are smeared by 0.05 eV. A mode's diffusivity sums its couplings to the others by the heat flux, and we gave that sum's delta function a Gaussian's standard deviation of 2.4 meV, which is four spacings of the lower half of the modes. The modes have Bose–Einstein statistics, and the structure is frozen at every temperature. Anharmonicity, the long free paths of sound waves, any electrons' heat and a film's interfaces are left out.", "known_error": "It failed its check, and can read far too low. For 17 films of silicon nitride, silicon and carbon at room temperature, it gave a median 0.7 of the measured value, and 0.4 to 1.0 for eight in ten. It told them apart no better than one constant does. Hydrogenated silicon came out at a third of the measured value, and a bulk diamond-like carbon at under a tenth. Three carbon films read 0.8 to 1.5 at room temperature, and 0.4 to 0.9 at 100 K.", "cautions": ["Some of these results are doubtful; see the notes after them."], "at_300_k_w_per_m_k": 1.48, "along_x_y_and_z_at_300_k_w_per_m_k": [0.999, 1.86, 1.57], "by_temperature_w_per_m_k": {"100 K": 0.44, "150 K": 0.756, "200 K": 1.04, "250 K": 1.28, "300 K": 1.48, "400 K": 1.77, "500 K": 1.96, "600 K": 2.1}, "notes_on_the_results": {"cautions": ["In this cell, halving or doubling the Gaussian changes the value at 100 K by 21%."]}}, "run_times": ["r²SCAN+rVV10 relaxation, perturbation theory and Allen–Feldman sums in our DFT code (116 atoms): 428 s on 16 vCPUs (AMD EPYC)."]}